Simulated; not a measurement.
{"series": "Capture at the levels of Sb_N in wurtzite AlN", "what_changes": "the charge", "about": "These values are gathered from the members' own records, and the series may have further members that aren't given here. A pair of members is compared in the methods that have both. The methods disagree on it if two put it in opposite orders, each by more than any stated margin, and it's otherwise too close to tell if one is within that margin. Signs are counted likewise. A percentage is null where the mean size is within the margin. Agreement between methods doesn't show that they're right.", "quantities": [{"quantity": "the level above the valence band, in eV", "methods_and_checks": ["DFT, in supercells of 120 to 224 sites, with the screened hybrid HSE06, r²SCAN with 1/ε∞ of exact exchange (DD-r²SCAN), the middle-range hybrid HISS and plain r²SCAN. Each has its own band edges and its own curves, along the line between the two charges' minima. A small v is a vacancy. HSE06's levels passed their lab check, missing 55 measured ones, mostly in Si, Ge and GaN, by 0.13 eV on average (10% of the gap), while HISS's and r²SCAN's failed it. HSE06's differences within a host missed by 0.14 eV, nearly their own mean size, its only three in oxides were about 0.4 eV too shallow, and no gate oxide or silicon nitride was checked."], "members": [{"member": "(+6/+5)", "note": "+5 is never the stable charge. Its own record has further notes.", "HSE06": 0.83, "DD-r²SCAN": 1.29, "HISS": 1.37}, {"member": "(+5/+4)", "note": "+5 is never the stable charge. +4 is never the stable charge. Its own record has further notes.", "HSE06": 0.87, "DD-r²SCAN": 1.27, "HISS": 1.19, "r²SCAN": 0.29}, {"member": "(+4/+3)", "note": "+4 is never the stable charge. Its own record has further notes. It's outside the gap in r²SCAN.", "HSE06": 0.53, "DD-r²SCAN": 0.84, "HISS": 0.84, "r²SCAN": -0.14}, {"member": "(+3/+2)", "note": "Its own record has further notes.", "HSE06": 0.87, "DD-r²SCAN": 1.32, "HISS": 1.21, "r²SCAN": 0.39}, {"member": "(+2/+1)", "note": "Its own record has further notes.", "HSE06": 1.39, "DD-r²SCAN": 1.86, "HISS": 1.74, "r²SCAN": 0.94}, {"member": "(+1/0)", "note": "Its own record has further notes.", "HSE06": 1.97, "DD-r²SCAN": 2.47, "HISS": 2.37, "r²SCAN": 1.51}, {"member": "(0/-1)", "note": "It's outside the gap in r²SCAN.", "HSE06": 5.55, "DD-r²SCAN": 6.06, "HISS": 6.14, "r²SCAN": 4.91}]}, {"quantity": "the mean of the two charges' relaxation energies, in eV", "methods_and_checks": ["DFT, in supercells of 120 to 224 sites, with the screened hybrid HSE06, r²SCAN with 1/ε∞ of exact exchange (DD-r²SCAN), the middle-range hybrid HISS and plain r²SCAN. Each has its own band edges and its own curves, along the line between the two charges' minima. A small v is a vacancy. These missed their lab check: 20 in HSE06, mostly in GaN, were too large by 0.17 eV on average (53% of their mean), as an offset and not a factor, though changes within a host were good to 28%."], "members": [{"member": "(+6/+5)", "note": "+5 is never the stable charge. Its own record has further notes.", "HSE06": 1.08, "DD-r²SCAN": 1.14, "HISS": 1.19, "r²SCAN": 1.04}, {"member": "(+5/+4)", "note": "+5 is never the stable charge. +4 is never the stable charge. Its own record has further notes.", "HSE06": 1.16, "DD-r²SCAN": 1.28, "HISS": 1.33, "r²SCAN": 1.15}, {"member": "(+4/+3)", "note": "+4 is never the stable charge. Its own record has further notes.", "HSE06": 1.22, "DD-r²SCAN": 1.26, "HISS": 1.38}, {"member": "(+3/+2)", "note": "Its own record has further notes.", "HSE06": 0.67, "DD-r²SCAN": 0.7, "HISS": 0.73, "r²SCAN": 0.62}, {"member": "(+2/+1)", "note": "Its own record has further notes.", "HSE06": 0.65, "DD-r²SCAN": 0.68, "HISS": 0.71, "r²SCAN": 0.61}, {"member": "(+1/0)", "note": "Its own record has further notes.", "HSE06": 0.74, "DD-r²SCAN": 0.79, "HISS": 0.82, "r²SCAN": 0.7}, {"member": "(0/-1)", "note": "HSE06's, DD-r²SCAN's, HISS's and r²SCAN's rest on an extended curve.", "HSE06": 1.25, "DD-r²SCAN": 1.33, "HISS": 1.36, "r²SCAN": 1.24}]}, {"quantity": "the classical barrier to capturing a hole, in eV, where the level is in the gap and the curves give one under 2.5", "methods_and_checks": ["DFT, in supercells of 120 to 224 sites, with the screened hybrid HSE06, r²SCAN with 1/ε∞ of exact exchange (DD-r²SCAN), the middle-range hybrid HISS and plain r²SCAN. Each has its own band edges and its own curves, along the line between the two charges' minima. A small v is a vacancy. These missed their lab check: half of 16 in HSE06 were 0.12 to 2.3 eV where the measured activation energy is under 0.09, so a high one doesn't show that the real capture is slow."], "members": [{"member": "(+6/+5)", "note": "+5 is never the stable charge. Its own record has further notes.", "HSE06": 0.01, "DD-r²SCAN": 0.01, "HISS": 0.01}, {"member": "(+5/+4)", "note": "+5 is never the stable charge. +4 is never the stable charge. Its own record has further notes.", "HSE06": 0.03, "DD-r²SCAN": 0.0, "HISS": 0.01}, {"member": "(+4/+3)", "note": "+4 is never the stable charge. Its own record has further notes.", "HSE06": 0.06, "DD-r²SCAN": 0.0, "HISS": 0.02}, {"member": "(+3/+2)", "note": "Its own record has further notes.", "HSE06": 0.02, "r²SCAN": 0.02}, {"member": "(+2/+1)", "note": "Its own record has further notes. HSE06's, DD-r²SCAN's, HISS's and r²SCAN's rest on an extended curve.", "r²SCAN": 0.06}, {"member": "(+1/0)", "note": "Its own record has further notes. HSE06's, DD-r²SCAN's, HISS's and r²SCAN's rest on an extended curve."}, {"member": "(0/-1)", "note": "HSE06's is over 2.5."}]}]}